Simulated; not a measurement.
{"formula": "Lu5Sn3", "space_group": "P6_3/mcm", "property": "relaxed structure and ground state", "method": {"name": "r²SCANh", "program": "dft", "in_general": "The crystal is relaxed with density functional theory in a plane-wave PAW code, using r²SCANh, a hybrid of r²SCAN with a tenth of exact exchange, with spin. DFT starts from a learned potential's guess (PET-MAD or PET-OMat) where that lies near the starting structure, and from the starting structure too where the guess goes far. A few collinear magnetic orders are tried wherever a moment survives, and the relaxation keeps the starting symmetry unless such an order lowers it. All this is at 0 K, for perfectly ordered crystals, without zero-point energy, spin–orbit coupling, a Hubbard U or long-range dispersion forces. Here r²SCAN relaxes each crystal first and searches its magnetic orders. r²SCANh then relaxes it again on a coarser k-mesh, and its energy is corrected to the usual mesh by the change that r²SCAN shows between the two. That leaves an error of about 2 meV per atom in an insulator, and up to 20 in a metal. Where both functionals give a crystal no moments and a gap of over 0.15 eV, and r²SCAN shows that the coarser mesh displaces its structure, that is corrected in the same way."}, "notes": ["r²SCANh began from r²SCAN's result, and ran on a coarser k-mesh. Its energy is corrected to the usual mesh by the change that r²SCAN shows between the two, which in a metal leaves it uncertain by 5 to 20 meV per atom."], "values": {"volume_Å3_per_atom": 26.22, "density_g_per_cm3": 9.74, "formation_energy_eV_per_atom": -0.768, "band_gap_eV": 0.0, "magnetic_order": "none"}, "structure": {"cell": {"a": 8.721, "c": 6.369}, "sites": [["Lu", "4d", "1/3", "2/3", 0], ["Lu", "6g", 0.2378, 0, 0.25], ["Sn", "6g", 0.6061, 0, 0.25]], "relaxed_in": "r²SCANh", "starting_structure": "a calculated one from the Materials Project", "before_relaxation": {"space_group": "P6_3/mcm", "cell": {"a": 8.708, "c": 6.368}, "sites": [["Lu", "4d", "1/3", "2/3", 0], ["Lu", "6g", 0.2373, 0, 0.25], ["Sn", "6g", 0.6054, 0, 0.25]]}}, "notes_on_the_results": {"notes": ["Relaxed Lu₅Sn₃: space group P6_3/mcm, 16 atoms in the primitive cell, 26.22 Å³ per atom, 9.74 g/cm³", "Neighbours: Lu1 has 6 Sn at 3.12 Å and 8 Lu (2 at 3.18 and 6 at 3.76 Å). Lu2 has 5 Sn (2 at 3.00, 1 at 3.21 and 2 at 3.46 Å) and 10 Lu (2 at 3.59, 4 at 3.76 and 4 at 3.80 Å). Sn has 9 Lu at 3.00 to 3.46 Å. The shortest Sn–Sn distance is 3.68 Å.", "Formation energy: −0.768 eV per atom, from hcp Lu (space group P6_3/mmc, ferromagnetic in the lowest state that our search found in r²SCANh, unlike the real metal) and grey Sn (space group Fd-3m).", "Magnetism: no moments. No lower state with moments came from a search in r²SCAN.", "r²SCAN had relaxed the crystal to 26.14 Å³ per atom.", "Band gap (r²SCANh): none, so it is a metal."]}, "run_times": {"this_calculation": ["r²SCAN single point, 9 runs (16 atoms): from 8 s (36 k-points) to 43 s (96 k-points, spin-polarised, light settings) on 4 vCPUs (AMD EPYC), summing to 4.1 min.", "r²SCAN single point, 5 runs (spin-polarised, light settings): from 19 s to 57 s (both of those: 16 atoms, 96 k-points) on 16 vCPUs, summing to 3.0 min.", "r²SCAN relaxation (16 atoms, 150 k-points, 5 steps): 20 s on 16 vCPUs (AMD EPYC).", "r²SCANh relaxation (16 atoms, 36 k-points, 4 steps): 4.9 min on 32 vCPUs (AMD EPYC).", "Together these used 3.8 vCPU-hours."]}}